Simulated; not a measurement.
{"formula": "TiSb", "space_group": "Cmcm", "property": "electric field gradients and quadrupole couplings", "method": {"name": "r²SCAN", "program": "dft", "known_error": "In our tests on 74 crystals, none a known magnet or with a U, 83 quadrupole couplings lay typically 10% from the measured ones, but small ones can be far off, and in four salts with nearly degenerate d orbitals Fe's Mössbauer splittings were mostly 1.6 to 3 times too large."}, "notes": ["The gradients are for atoms at rest. Vzz is the tensor's principal value of largest size. A coupling is the size of eQVzz/h, for the isotope's tabulated quadrupole moment Q (Stone, IAEA, INDC(NDS)-0833, 2021). A site's number counts its element's sites in the structure's order.", "Spin–orbit coupling is left out, which can move the gradients at and beside Sb. In our tests it moved some heavy elements' by next to nothing, and Bi's in Bi₂Se₃ by over half.", "The gradients are those of the magnetic state, whose order, uneven filling of the orbitals or slight distortion can give a site a gradient or an asymmetry that the structure's symmetry forbids. Where it makes a site's atoms differ, the largest is given. An NQR line leaves out the hyperfine field of that order, which would split it."], "caution": "Some of these results are doubtful; see the notes after them.", "structure": {"cell": {"a": 3.683, "b": 9.995, "c": 13.289}, "sites": [["Ti", "4c", 0, 0.1177, 0.25], ["Ti", "8f", 0, 0.431, 0.1091], ["Sb", "4c", 0, 0.8297, 0.25], ["Sb", "8f", 0, 0.1411, 0.0484]], "relaxed_in": "r²SCAN", "starting_structure": "a calculated one from the Alexandria database"}, "values": {"sites": {"Ti1": {"Vzz_1e21_V_per_m2": -0.85, "asymmetry": 0.33, "isotope": "49Ti", "quadrupole_coupling_size_MHz": 5.05, "highest_NQR_line_MHz": 1.07}, "Ti2": {"Vzz_1e21_V_per_m2": 1.37, "asymmetry": 0.82, "isotope": "49Ti", "quadrupole_coupling_size_MHz": 8.21, "highest_NQR_line_MHz": 1.63}, "Sb1": {"Vzz_1e21_V_per_m2": 3.12, "asymmetry": 0.0, "Vzz_axis": "along c", "isotope": "121Sb", "quadrupole_coupling_size_MHz": 41.0, "highest_NQR_line_MHz": 12.3}, "Sb2": {"Vzz_1e21_V_per_m2": -15.3, "asymmetry": 0.65, "Vzz_axis": "at 12° to its shortest bond (to Ti)", "isotope": "121Sb", "quadrupole_coupling_size_MHz": 200, "highest_NQR_line_MHz": 56.2}}}, "ground_state": {"method": "r²SCAN", "program": "dft", "energy_above_hull_meV_per_atom": 32, "magnetic_order": "antiferromagnetic"}, "notes_on_the_results": {"notes": ["By Löwdin's projections, Sb1's p orbital along the axis of Vzz holds 1.26 electrons, and the two across it 1.29 each on average; Sb2's p orbital along the axis of Vzz holds 1.30 electrons, and the two across it 1.16 each on average. These counts move charge from anions to cations, so they compare only between sites with like neighbours, and to about 0.03 electron. In our tests an imbalance of under 0.2 electron followed the gradient poorly.", "At Ti1 and Ti2, a coarser mesh of k-points may change the gradient by up to a quarter, or by 0.04 × 10²¹ V/m² where it is small.", "Where the asymmetry is near 1, Vzz's sign and axis say little.", "The remaining notes are on the crystal's structure and ground state.", "The crystal lies 32 meV per atom above another structure of this formula, a measured one (COD 1531830) in space group P6_3/mmc.", "DFT often gives a metal weak moments that the real one lacks, so this one's may not be real."]}, "run_times": {"this_property": ["r²SCAN single point with electric field gradients, 2 runs (12 atoms, spin-polarised): 2.0 min (450 k-points) and 4.8 min (864 k-points) on 16 vCPUs (Intel Xeon).", "r²SCAN single point (12 atoms, 384 k-points, spin-polarised): 3.9 min on 16 vCPUs (Intel Xeon).", "Together these used 2.8 vCPU-hours."]}}